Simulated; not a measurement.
{"formula": "CuS", "space_group": "P6_3/mmc", "property": "relaxed structure and ground state", "method": {"name": "rev-vdW-DF2", "program": "VASP 6.6.1", "in_general": "The crystal is relaxed with density functional theory in VASP, a plane-wave PAW code, using rev-vdW-DF2, a nonlocal van der Waals functional, with spin. DFT starts from a learned potential's guess (PET-MAD or PET-OMat) where that lies near the starting structure, and from the starting structure too where the guess goes far. A few collinear magnetic orders are tried wherever a moment survives, and the relaxation keeps the starting symmetry unless such an order lowers it. All this is at 0 K, for perfectly ordered crystals, without zero-point energy, spin–orbit coupling or a Hubbard U. VASP gives the energies, forces and stresses, and our own optimiser moves the atoms and the cell, with the stress corrected for the finite cutoff."}, "structure": {"cell": {"a": 3.789, "c": 16.405}, "sites": [["Cu", "2c", "1/3", "2/3", 0.25], ["Cu", "4f", "1/3", "2/3", 0.6067], ["S", "2d", "1/3", "2/3", 0.75], ["S", "4e", 0, 0, 0.0647]], "relaxed_in": "rev-vdW-DF2", "starting_structure": "a measured one from the Crystallography Open Database", "before_relaxation": {"space_group": "P6_3/mmc", "cell": {"a": 3.796, "c": 16.382}, "sites": [["Cu", "2c", "1/3", "2/3", 0.25], ["Cu", "4f", "1/3", "2/3", 0.6072], ["S", "2d", "1/3", "2/3", 0.75], ["S", "4e", 0, 0, 0.0637]]}}, "values": {"volume_Å3_per_atom": 17.0, "density_g_per_cm3": 4.67, "formation_energy_eV_per_atom": -0.244, "band_gap_eV": 0.0, "magnetic_order": "none"}, "measured": ["Measured at an unlisted temperature: a = 3.796 Å and c = 16.382 Å (Ohmasa et al., Mineralogical Journal, 1977; COD 9009723). The relaxed volume is 0.2% smaller. In the measured cell, the relaxed fractional coordinates put every atom within 0.02 Å of its measured place."], "notes_on_the_results": {"notes": ["Relaxed CuS: space group P6_3/mmc, 12 atoms in the primitive cell, 17.00 Å³ per atom, 4.67 g/cm³", "Neighbours: Cu1 has 3 S at 2.19 Å [CuS₃ trigonal plane]. Cu2 has 4 S (3 at 2.29 and 1 at 2.35 Å) [CuS₄ tetrahedron]. S1 has 5 Cu (3 at 2.19 and 2 at 2.35 Å). S2 has 1 S at 2.12 Å and 3 Cu at 2.29 Å. The shortest Cu–Cu distance is 3.21 Å.", "Formation energy: −0.244 eV per atom, from fcc Cu (space group Fm-3m) and orthorhombic S₈ (space group Fddd).", "Magnetism: no moments. No lower state came from starting with parallel spins.", "Band gap (rev-vdW-DF2): none, so it is a metal. Its electrons could fill whole bands, but these overlap the next by at least 1.62 eV. The density of states at the Fermi level, averaged over about 0.1 eV, is 0.29 per eV per atom."]}, "run_times": {"this_calculation": ["VASP, rev-vdW-DF2 single point, 4 runs (12 atoms): from 52 s (162 k-points, light settings) to 1.8 min (363 k-points) on 16 vCPUs, summing to 5.1 min.", "The learned potential PET-OMat, finite-difference Hessian to precondition DFT's relaxation (12 atoms): 11 s on 4 vCPUs (Intel Xeon).", "VASP, rev-vdW-DF2 relaxation (12 atoms, 128 k-points, 3 steps): 2.7 min on 16 vCPUs (Intel Xeon).", "VASP, rev-vdW-DF2 single point with band energies (12 atoms, 363 k-points, bands at 78 k-points): 2.4 min on 16 vCPUs (AMD EPYC).", "Together these used 2.8 vCPU-hours."]}}